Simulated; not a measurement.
{"formula": "Hg4InBr", "space_group": "P-1", "property": "band gap", "method": {"name": "HSE06, without phonons or spin–orbit coupling, but for the values that name the coupling", "program": "dft", "known_error": "In our tests HSE06 closed several narrow gaps, of up to 0.3 eV, and an optical one of 0.75 eV. A zero can also be false where the real crystal has a lower symmetry."}, "notes": ["The calculation keeps the crystal's symmetry, so it could miss a gap that needs orbitals or charges to order, or atoms to pair.", "The remaining notes are on the crystal's structure and ground state.", "The crystal's structure is within 0.1 Å of space group C2/m."], "caution": "The crystal's structure or ground state is in some doubt; see the notes after the results.", "structure": {"cell": {"a": 6.948, "b": 6.123, "c": 5.775, "alpha": 128.4, "beta": 98.36, "gamma": 100.26}, "sites": [["Hg", "2i", 0.3428, 0.388, 0.6255], ["Hg", "2i", 0.3409, 0.9526, 0.7173], ["In", "1a", 0, 0, 0], ["Br", "1c", 0, 0.5, 0]], "relaxed_in": "r²SCAN", "starting_structure": "a calculated one from the Alexandria database"}, "values": {"band_gap_eV": 0.0, "band_gap_with_spin_orbit_eV": 0.0}, "ground_state": {"method": "r²SCAN", "program": "dft", "energy_above_hull_meV_per_atom": 49, "band_gap_eV": 0.0, "band_gap_with_spin_orbit_eV": 0.0, "magnetic_order": "none"}, "notes_on_the_results": {"notes": ["The valence and conduction bands overlap, by at least 0.57 eV.", "When HSE06 is made self-consistent with spin–orbit coupling, any gap is still under 0.05 eV.", "The remaining notes are on the crystal's structure and ground state.", "The crystal's relaxation moved far from the starting structure."]}, "run_times": {"this_property": ["HSE06 single point with band energies (6 atoms, 112 k-points, bands at 11 k-points): 50 s on 16 vCPUs (Intel Xeon).", "HSE06+SOC single point with band energies (6 atoms, 112 k-points, bands at 3 k-points): 6.0 min on 32 vCPUs (Intel Xeon).", "Together these used 3.4 vCPU-hours."]}}